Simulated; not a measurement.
{"formula": "BaZn3(CO3)4", "space_group": "R32", "property": "Raman spectrum", "method": {"name": "harmonic modes at Γ, from force constants, Born charges and Raman tensors by perturbation theory in r²SCAN, with Placzek's formula for a powder's areas at 532 nm and 300 K, off resonance", "program": "The DFT code, with our own scripts for the modes, their symmetries and their areas", "known_error": "In our tests on 40 insulators, half of 110 measured Raman lines were met within 1.4%, and nine in ten within 7%; none of those crystals had an imaginary mode at Γ."}, "notes": ["Strongest means of largest area. Widths aren't calculated, and a narrow line may stand taller.", "Only a few kinds of bond are examined in naming a mode's motion, so it may also stretch others.", "Stability away from Γ wasn't calculated.", "The remaining notes are on the crystal's structure and ground state.", "The gap in r²SCAN is typically 20 to 30% too narrow, by our tests."], "caution": "Some of these results are doubtful; see the notes after them.", "structure": {"cell": {"a": 9.662, "c": 8.147}, "sites": [["Ba", "3a", 0, 0, 0], ["Zn", "9d", 0.5454, 0, 0], ["C", "3b", 0, 0, 0.5], ["C", "9e", 0.4519, 0, 0.5], ["O", "9e", 0.5874, 0, 0.5], ["O", "9e", 0.8661, 0, 0.5], ["O", "18f", 0.0093, 0.2131, 0.1995]], "relaxed_in": "r²SCAN", "starting_structure": "a calculated one from the Alexandria database"}, "values": {"lines_allowed_by_symmetry": 26, "strongest_line_cm-1": null, "strongest_line_percent_of_area": null, "strongest_line_efficiency_1e-9_per_cm_per_sr": null, "total_efficiency_1e-9_per_cm_per_sr": null, "lines": [{"frequency_cm-1": 59, "symmetry": "E", "area_percent_of_strongest": null, "kinetic_energy_and_motion": "Ba 49%, O 30%, Zn 17%"}, {"frequency_cm-1": 105, "symmetry": "E", "area_percent_of_strongest": null, "kinetic_energy_and_motion": "Zn 52%, O 40%"}, {"frequency_cm-1": 117, "symmetry": "A1", "area_percent_of_strongest": null, "kinetic_energy_and_motion": "Zn 62%, O 30%"}, {"frequency_cm-1": 125, "symmetry": "E", "area_percent_of_strongest": null, "kinetic_energy_and_motion": "Zn 49%, O 46%"}, {"frequency_cm-1": 139, "symmetry": "E", "area_percent_of_strongest": null, "kinetic_energy_and_motion": "O 56%, Zn 38%"}, {"frequency_cm-1": 170, "symmetry": "E", "area_percent_of_strongest": null, "kinetic_energy_and_motion": "Zn 61%, O 28%"}, {"frequency_cm-1": 198, "symmetry": "E", "area_percent_of_strongest": null, "kinetic_energy_and_motion": "O 74%, Zn 18%"}, {"frequency_cm-1": 198, "symmetry": "A1", "area_percent_of_strongest": null, "kinetic_energy_and_motion": "O 63%, Zn 33%"}, {"frequency_cm-1": 243, "symmetry": "E", "area_percent_of_strongest": null, "kinetic_energy_and_motion": "O 80%; shifts CO₃ groups"}, {"frequency_cm-1": 270, "symmetry": "E", "area_percent_of_strongest": null, "kinetic_energy_and_motion": "O 84%; stretches Zn–O"}, {"frequency_cm-1": 290, "symmetry": "E", "area_percent_of_strongest": null, "kinetic_energy_and_motion": "O 91%; turns CO₃ groups"}, {"frequency_cm-1": 321, "symmetry": "E", "area_percent_of_strongest": null, "kinetic_energy_and_motion": "O 76%; stretches Zn–O"}, {"frequency_cm-1": 352, "symmetry": "E", "area_percent_of_strongest": null, "kinetic_energy_and_motion": "O 85%"}, {"frequency_cm-1": 376, "symmetry": "A1", "area_percent_of_strongest": null, "kinetic_energy_and_motion": "O 87%; turns CO₃ groups"}, {"frequency_cm-1": 678, "symmetry": "E", "area_percent_of_strongest": null, "kinetic_energy_and_motion": "O 93%; bends CO₃ groups"}, {"frequency_cm-1": 696, "symmetry": "E", "area_percent_of_strongest": null, "kinetic_energy_and_motion": "O 92%; bends CO₃ groups"}, {"frequency_cm-1": 698, "symmetry": "A1", "area_percent_of_strongest": null, "kinetic_energy_and_motion": "O 94%; bends CO₃ groups"}, {"frequency_cm-1": 726, "symmetry": "E", "area_percent_of_strongest": null, "kinetic_energy_and_motion": "O 89%; bends CO₃ groups"}, {"frequency_cm-1": 851, "symmetry": "E", "area_percent_of_strongest": null, "kinetic_energy_and_motion": "C 77%, O 23%; bends CO₃ groups"}, {"frequency_cm-1": 1068, "symmetry": "A1", "area_percent_of_strongest": null, "kinetic_energy_and_motion": "O 99%; stretches C–O symmetrically"}, {"frequency_cm-1": 1094, "symmetry": "E", "area_percent_of_strongest": null, "kinetic_energy_and_motion": "O 96%; stretches C–O symmetrically"}, {"frequency_cm-1": 1111, "symmetry": "A1", "area_percent_of_strongest": null, "kinetic_energy_and_motion": "O 98%; stretches C–O symmetrically"}, {"frequency_cm-1": 1368, "symmetry": "E", "area_percent_of_strongest": null, "kinetic_energy_and_motion": "C 72%, O 28%; stretches C–O antisymmetrically"}, {"frequency_cm-1": 1382, "symmetry": "E", "area_percent_of_strongest": null, "kinetic_energy_and_motion": "C 72%, O 28%; stretches C–O antisymmetrically"}, {"frequency_cm-1": 1398, "symmetry": "A1", "area_percent_of_strongest": null, "kinetic_energy_and_motion": "C 71%, O 28%; stretches C–O antisymmetrically"}, {"frequency_cm-1": 1522, "symmetry": "E", "area_percent_of_strongest": null, "kinetic_energy_and_motion": "C 72%, O 28%; stretches C–O antisymmetrically"}], "optical_modes_by_where_symmetry_allows_them": {"Raman": "7A1", "infrared": "12A2", "Raman and infrared": "19E"}, "mean_electronic_permittivity": 3.06}, "ground_state": {"method": "r²SCAN", "program": "dft", "energy_above_hull_meV_per_atom": 55, "magnetic_order": "none"}, "notes_on_the_results": {"notes": ["By the unsettled areas, the line of largest area, at 1111 cm⁻¹ and of symmetry A1, has an efficiency of 48.1 × 10⁻⁹ per cm and steradian, and 32% of the area of all the transverse lines. Together, they have 148 × 10⁻⁹ per cm and steradian.", "No strongest line or area counts as a value, since the structure is unstable as calculated.", "In the vibration at 1111 cm⁻¹, with the largest move of an atom taken as 0.1 Å, the first-order changes of length include +0.04 to +0.12 Å for C–O (1.27 to 1.31 Å long, and changing most at 1.31), −0.07 to −0.03 Å for Zn–O (2.02 to 2.17 Å long, and changing most at 2.02) and −0.02 Å for Ba–O (2.59 Å long).", "For the three strongest lines by the unsettled areas, the sites with at least 15% of the kinetic energy are: O3 (56%) and O1 (36%) in the A1 line at 1111 cm⁻¹; Ba (49%), O3 (20%) and Zn (17%) in the E line at 59 cm⁻¹; O1 (46%) and Zn (18%) in the E line at 198 cm⁻¹. An element's sites are numbered in the structure's order.", "An imaginary frequency means that in r²SCAN the crystal would distort along that vibration. Moving the atoms along the vibration at 34i cm⁻¹ would lower the space group to R3.", "Polar modes are given at their transverse frequencies, with only the Raman area that is scattered within about 15 cm⁻¹ of those. Their longitudinal and oblique waves scatter at other frequencies, up to 1608 cm⁻¹, and are left out of the lines, the total and the shares.", "An imaginary mode, A2 at 34i cm⁻¹, isn't Raman-active, and so isn't among the lines."]}, "run_times": {"this_property": ["r²SCAN DFPT Γ-point phonons, permittivity and Born charges with their ground state (20 atoms, 54 k-points, further k-points of its own for the field's response): 81 s on 16 vCPUs (Intel Xeon).", "r²SCAN DFPT Raman tensors and χ⁽²⁾ with their ground state (20 atoms, 3×3×3 k-mesh, further k-points of its own for the field's response): 80 s on 16 vCPUs (Intel Xeon).", "Together these used 43 vCPU-minutes."]}}